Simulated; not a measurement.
{"formula": "SrAg4Si2", "space_group": "Cmmm", "property": "orbital make-up of the electronic states", "method": {"name": "r²SCAN, with Löwdin's projections of the states", "program": "our DFT code", "known_error": "In our tests on 61 crystals, our DFT code and VASP agreed within 0.05 eV on a centre and 1 point on a share nine times in ten, but another choice of orbitals often changes a share by 10 to 60% of itself, and typically moves a centre by 0.1 eV, or by 0.3 for an early metal's d and 0.7 for a metal's p."}, "notes": ["Our DFT code projects the states on free atoms' orbitals, made orthogonal by Löwdin's method, and our own script averages over energy, so counts and shares are approximate.", "A shell's centre is the mean energy of the middle 80% of its filled states, over all its element's atoms, and its marks are the means around their 10% and 90% points. Its count includes its share of the bonds, so a formally empty shell has one too.", "Energies are from the Fermi level, and states are counted down to −12 eV, or −17 for Si 3p. A shell may have gaps between its marks, so its centre is a mean and needn't be a level. Weight in a distant band can pull a mark far out, and the centre too.", "Densities of states are of both spins, and are converged to about 5%, except beside narrow peaks and in dips. Those at the Fermi level are averaged over about 0.1 eV, so beside a steep edge they take in its tail.", "The rest of the states lies in shells that aren't named, such as most elements' outer s, or in no orbital, as between the atoms. Most metals' empty p shells aren't projected on, so their neighbours' counts and shares take in part of that weight.", "The empty d shell of Sr is projected on for the shares, and not for the counts.", "The d shell of Sr is wide enough to take in part of the neighbours' states, so its weight at the Fermi level can be too high."], "values": {"filled_shells": {"Ag 4d": {"electrons_per_atom": 9.8, "centre_eV": -5.11, "lower_mark_eV": -6.2, "upper_mark_eV": -3.9}, "Si 3p": {"electrons_per_atom": 3.4, "centre_eV": -3.04, "lower_mark_eV": -6.6, "upper_mark_eV": -0.6}}, "states_at_the_fermi_level_per_eV_per_atom": 0.34, "mean_states_per_eV_per_atom_in_ranges_from_the_fermi_level": {"−1.5 to 0 eV": 0.36, "−0.3 to 0 eV": 0.37, "0 to 0.3 eV": 0.32, "0 to 1.5 eV": 0.26}, "shares_at_the_fermi_level_percent": {"Si 3p": 38, "Sr 4d": 16, "Ag 4d": 9, "the rest": 37}, "states_at_the_fermi_level_per_eV_per_atom_of_its_element": {"Sr 4d": 0.39, "Ag 4d": 0.057, "Si 3p": 0.45}}, "structure": {"cell": {"a": 4.404, "b": 13.941, "c": 4.422}, "sites": [["Sr", "2a", 0, 0, 0], ["Ag", "4i", 0, 0.3192, 0], ["Ag", "4j", 0, 0.1818, 0.5], ["Si", "4j", 0, 0.415, 0.5]], "relaxed_in": "r²SCAN", "starting_structure": "a calculated one from the Alexandria database"}, "ground_state": {"method": "r²SCAN", "program": "our DFT code", "energy_above_hull_meV_per_atom": 34, "magnetic_order": "none"}, "notes_on_the_results": {"notes": ["Within 1.5 eV of the Fermi level the density of states, per eV and atom and averaged over about 0.1 eV, is highest (0.40) at −1.45 eV. Within 1.5 eV of the Fermi level it is lowest (0.22) at the upper end of that range."]}, "run_times": {"this_property": ["Our DFT code, r²SCAN single point with density of states, 2 runs (7 atoms, 648 k-points, 3,840-point k-mesh for the density of states): 23 to 24 s each on 16 vCPUs (AMD EPYC).", "Of these, the runs added for the analysis of the shells (methods run: r²SCAN) used 6.4 vCPU-minutes.", "Of these, the runs added for the analysis of the Fermi level (methods run: r²SCAN) used 6.1 vCPU-minutes.", "A calculation may also rest on runs that weren't added for it."]}}